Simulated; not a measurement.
{"formula": "Ca6Zn2O", "space_group": "P2_1/c", "property": "plasma frequency and Fermi velocity", "method": {"name": "r²SCAN", "program": "The DFT code and BoltzTraP2 26.3.1", "known_error": "In our tests on 28 metals, its plasma frequencies missed the measured ones by 13% in the median and were mostly too high, most of all in the magnets Fe and FeSn, at 1.7 and 2.6 times the measured."}, "notes": ["BoltzTraP2 interpolated the bands from 889 irreducible k-points. The sums over the Fermi surface are at 300 K, without spin–orbit coupling. The plasma frequency is Drude's, unscreened. All electrons are taken to have one mean free path λ, which isn't calculated. Correlations that make electrons heavier are left out.", "These are the figures of the magnetic order that is given, and can change much with that order."], "caution": "The crystal's structure or ground state is in some doubt; see the notes after the results.", "structure": {"cell": {"a": 6.774, "b": 7.314, "c": 11.9, "beta": 123.17}, "sites": [["Ca", "4e", 0.1353, 0.0215, 0.2359], ["Ca", "4e", 0.2205, 0.7083, 0.0482], ["Ca", "4e", 0.3437, 0.1794, 0.0474], ["Zn", "4e", 0.2834, 0.0843, 0.7505], ["O", "2a", 0, 0, 0]], "relaxed_in": "r²SCAN", "starting_structure": "a calculated one from the Alexandria database"}, "values": {"plasma_frequency_eV": 2.46, "rms_fermi_velocity_1e5_m_per_s": 3.13, "resistivity_times_mean_free_path_1e-16_ohm_m2": 28.1, "lowest_plasma_frequency_eV": 2.11, "highest_plasma_frequency_eV": 2.68, "resistivity_times_mean_free_path_along_best_axis_1e-16_ohm_m2": 24.2, "resistivity_times_mean_free_path_along_worst_axis_1e-16_ohm_m2": 34.3, "spin_polarisation_of_current_percent": 10}, "ground_state": {"method": "r²SCAN", "program": "dft", "energy_above_hull_meV_per_atom": 64, "magnetic_order": "ferromagnetic", "kind_of_order_is_decided_in_this_method": false}, "notes_on_the_results": {"notes": ["The plasma frequency is 2.68 eV along a, 2.57 along b and 2.11 normal to the ab plane, with a root mean square of 2.46.", "The resistivity times λ is 24.2 × 10⁻¹⁶ Ω m² along a, 27.4 along b and 34.3 normal to the ab plane, with a harmonic mean of 28.1.", "The mean plasma frequency is 1.83 eV for the majority spin and 1.65 eV for the minority spin, which add in squares. In these sums the two spins have 0.31 and 0.34 states per eV and atom, with root-mean-square velocities of 3.35 and 2.91 × 10⁵ m/s. With one relaxation time, the current's spin polarisation is 10%, in favour of the majority spin.", "The remaining notes are on the crystal's structure and ground state.", "The magnetic order is undecided, since no order with opposed spins was tried. DFT often gives a metal weak moments that the real one lacks, so this one's may not be real."]}, "run_times": {"this_property": ["r²SCAN single point with band energies, 7 runs (18 atoms, 200 k-points, spin-polarised): from 96 s (bands at 53 k-points) to 3.2 min (bands at 889 k-points) on 16 vCPUs (AMD EPYC), summing to 17 min.", "BoltzTraP2, band interpolation and Boltzmann transport, 4 runs (18 atoms, 16 bands): from 4 s (53 irreducible k-points) to 9 s (889 irreducible k-points) on 4 vCPUs (AMD EPYC), summing to 22 s.", "Together these used 4.5 vCPU-hours."]}}